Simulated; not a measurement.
{"formula": "ScPdAs", "space_group": "P6_3mc", "property": "electric field gradients and quadrupole couplings", "method": {"name": "r²SCAN", "program": "dft", "known_error": "In our tests on 74 crystals, 83 quadrupole couplings of various elements lay typically 10% from the measured ones, and within 25% four times in five, though small ones can be far off."}, "notes": ["The gradients are for atoms at rest. Vzz is the tensor's principal value of largest size. A coupling is the size of eQVzz/h, for the isotope's tabulated quadrupole moment Q (Stone, IAEA, INDC(NDS)-0833, 2021)."], "caution": "Some of these results are doubtful; see the notes after them.", "structure": {"cell": {"a": 4.222, "c": 6.891}, "sites": [["Sc", "2a", 0, 0, 0], ["Pd", "2b", "1/3", "2/3", 0.1886], ["As", "2b", "1/3", "2/3", 0.8007]], "relaxed_in": "r²SCAN", "starting_structure": "a calculated one, made by putting other elements into a structure from the Materials Project or the Crystallography Open Database and relaxing it with the learned potential PET-OMat"}, "values": {"sites": {"Sc": {"Vzz_1e21_V_per_m2": 0.82, "asymmetry": 0.0, "isotope": "45Sc", "quadrupole_coupling_size_MHz": 4.37, "highest_NQR_line_MHz": 0.937}, "Pd": {"Vzz_1e21_V_per_m2": null}, "As": {"Vzz_1e21_V_per_m2": 5.58, "asymmetry": 0.0, "Vzz_axis": "along c (towards a neighbouring Pd)", "isotope": "75As", "quadrupole_coupling_size_MHz": 42.0, "highest_NQR_line_MHz": 21.0}}}, "ground_state": {"method": "r²SCAN", "program": "dft", "energy_above_hull_meV_per_atom": 77, "magnetic_order": "none"}, "notes_on_the_results": {"notes": ["In 10²¹ V/m², Vzz comes out as −1.02 (asymmetry 0.00) at Pd. That isn't given as a value, since it's what is left of large parts that cancel, on which our codes have disagreed.", "By Löwdin's projections, As's p orbital along the axis of Vzz holds 1.30 electrons, and the two across it 1.37 each on average. These counts move charge from anions to cations, so they compare only between sites with like neighbours, and to about 0.03 electron. In our tests an imbalance of under 0.2 electron followed the gradient poorly.", "At Sc, a coarser mesh of k-points may change the gradient by up to a quarter, or by 0.04 × 10²¹ V/m² where it is small.", "The remaining notes are on the crystal's structure and ground state.", "The crystal lies 77 meV per atom above another structure of this formula, one from OQMD in space group Pnma.", "The ground state's bands, in r²SCAN, touch or overlap only slightly, and that functional can close a real gap."]}, "run_times": {"this_property": ["r²SCAN single point with electric field gradients, 2 runs (6 atoms): 49 s (2,025 k-points) and 91 s (4,332 k-points) on 4 vCPUs (Intel Xeon).", "r²SCAN single point (6 atoms, 1,008 k-points): 20 s on 4 vCPUs (Intel Xeon).", "Together these used 11 vCPU-minutes."]}}